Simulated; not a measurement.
{"formula": "K2Mo9S11", "space_group": "R-3c", "property": "band gap", "method": {"name": "HSE06, without phonons or spin–orbit coupling", "program": "dft", "known_error": "In our tests HSE06 closed several narrow gaps, of up to 0.3 eV, and an optical one of 0.75 eV. A zero can also be false where the real crystal has a lower symmetry."}, "notes": ["The calculation keeps the crystal's symmetry, so it could miss a gap that needs orbitals or charges to order, or atoms to pair."], "structure": {"cell": {"a": 9.345, "c": 35.977}, "sites": [["K", "12c", 0, 0, 0.0528], ["Mo", "18e", 0.1664, 0, 0.25], ["Mo", "36f", 0.0093, 0.1667, 0.8128], ["S", "12c", 0, 0, 0.1359], ["S", "18e", 0.6948, 0, 0.25], ["S", "36f", 0.0186, 0.3733, 0.8589]], "relaxed_in": "r²SCAN", "starting_structure": "a measured one from the Crystallography Open Database"}, "values": {"band_gap_eV": 0.0}, "ground_state": {"method": "r²SCAN", "program": "dft", "energy_above_hull_meV_per_atom": 16, "band_gap_eV": 0.0, "magnetic_order": "none"}, "run_times": {"this_property": ["HSE06 single point with band energies (44 atoms, 16 k-points, bands at 3 k-points): 2.5 min on 32 vCPUs (Intel Xeon).", "HSE06 single point (44 atoms, 16 k-points): 67 s on 32 vCPUs (Intel Xeon).", "Together these used 1.9 vCPU-hours."]}}